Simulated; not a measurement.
{"formula": "Yb2TeO6", "space_group": "P321", "property": "Bader charges", "method": {"name": "r²SCAN, with Bader's analysis of the density", "program": "our DFT code", "known_error": "In our tests on over 100 crystals, our DFT code's and VASP's mean charges of an element differed by 0.01 e in the median, and by about 0.3 e at most, in perchlorates, where our DFT code's match a calculation with all the electrons."}, "notes": ["A Bader charge is not an oxidation state: in a salt it's usually smaller, and in an alloy it also counts how the atoms share the space.", "Our own script averages the atoms' charges, and gives any maximum of the density on a bond between two like atoms of a non-metal or metalloid to those atoms.", "The values leave out spin–orbit coupling.", "The remaining notes are on the crystal's structure and ground state.", "A real form can lie above another if it is made at high pressure or temperature. DFT can also misrank two forms, as r²SCAN puts rutile above anatase, and hcp Co above bcc.", "r²SCAN binds trivalent Yb too weakly, by about 0.6 eV for each Yb atom beyond its usual error, and divalent YbCl₂ by 0.4, in our tests against measurement. It also puts Yb's filled 4f levels too high, which narrows the gap of a compound of divalent Yb or closes it.", "The ground state's band edges weren't searched for again with spin–orbit coupling, so its gap with that may be too wide. The ground state's two gaps alone don't show whether spin–orbit coupling has inverted the bands.", "Beside the open 4f shell of trivalent Ce, Eu or Yb, the gap in r²SCAN usually opens at the 4f levels, and was 4 to 8 times too narrow in our tests on five oxides.", "With spin–orbit coupling a gap in r²SCAN is usually too narrow, unless the bands are inverted, so it needn't be nearer the real one than the gap without.", "r²SCAN can choose the wrong magnetic order, or give one to a crystal that really has none."], "caution": "The crystal's structure or ground state is in some doubt; see the notes after the results.", "values": {"mean_charges_e": {"Yb": 2.23, "Te": 3.46, "O": -1.32}, "mean_basin_volumes_Å3": {"Yb": 12.5, "Te": 8.3, "O": 14.3}}, "structure": {"cell": {"a": 9.014, "c": 5.074}, "sites": [["Yb", "3e", 0.3765, 0, 0], ["Yb", "3f", 0.7141, 0, 0.5], ["Te", "1a", 0, 0, 0], ["Te", "2d", "1/3", "2/3", 0.499], ["O", "6g", 0.0799, 0.2013, 0.2135], ["O", "6g", 0.1316, 0.589, 0.2845], ["O", "6g", 0.2233, 0.463, 0.7149]], "relaxed_in": "r²SCAN", "starting_structure": "a calculated one from the Materials Project"}, "ground_state": {"method": "r²SCAN", "program": "our DFT code", "energy_above_hull_meV_per_atom": 6, "magnetic_order": "ferromagnetic", "kind_of_order_is_decided_in_this_method": false}, "notes_on_the_results": {"notes": ["The remaining notes are on the crystal's structure and ground state.", "The crystal lies 6 meV per atom above another structure of this formula, one built by analogy with a form of Tm₂TeO₆, in space group P2_12_12_1.", "The magnetic order is undecided, since the lowest states are too close to rank with confidence."]}, "run_times": {"this_property": ["Our DFT code, r²SCAN single point with Bader charges (27 atoms, 128 k-points, spin-polarised): 4.1 min on 16 vCPUs (AMD EPYC)."]}}